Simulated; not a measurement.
{"formula": "Na4Al3Ge3O12I", "space_group": "P-43n", "property": "refractive index and optical absorption", "method": {"name": "r²SCAN by independent particles, moved to HSE06's gap, without excitons, local fields, phonons or spin–orbit coupling", "program": "dft", "known_error": "In our tests on 54 crystals with direct gaps over 1.2 eV, it missed the refractive index measured below the gap by 3% on average, while Abbe numbers were about a quarter too high, and absorption near the edge was often only half the measured."}, "notes": ["The remaining notes are on the crystal's structure and ground state.", "The gap in r²SCAN is typically 20 to 30% too narrow, by our tests.", "With spin–orbit coupling a gap in r²SCAN is usually too narrow, so it needn't be nearer the real one than the gap without."], "caution": "Some of these results are doubtful; see the notes after them.", "structure": {"cell": {"a": 9.174}, "sites": [["Na", "8e", 0.193, 0.193, 0.193], ["Al", "6c", 0.25, 0.5, 0], ["Ge", "6d", 0.25, 0, 0.5], ["O", "24i", 0.0641, 0.3542, 0.6464], ["I", "2a", 0, 0, 0]], "relaxed_in": "r²SCAN", "starting_structure": "a measured one from the Crystallography Open Database"}, "values": {"refractive_index_at_long_wavelengths": 1.58, "electronic_permittivity": 2.48, "refractive_index_at_589_nm": 1.6, "abbe_number": 42, "onset_of_direct_absorption_at_1_per_μm_eV": 4.87, "onset_above_band_gap_eV": 0.03, "onset_of_direct_absorption_at_10_per_μm_eV": 6.48, "direct_absorption_at_589_nm_per_μm": 0, "efficiency_of_an_ideal_solar_cell_0.5_μm_thick_by_direct_absorption_percent": 0.0}, "ground_state": {"method": "r²SCAN", "program": "dft", "energy_above_hull_meV_per_atom": 0, "magnetic_order": "none"}, "notes_on_the_results": {"notes": ["Every transition is moved up by 0.69 eV, which makes the least direct gap 4.85 eV, as in HSE06. That is also its band gap, to within 0.02 eV.", "The transition across r²SCAN's least direct gap, at Γ, is allowed: its Kane energy 2|p|²/m is 2.16 eV, as a mean over polarisations. That is summed over the 3 transitions within about 0.03 eV of the lowest.", "Up to 12 eV, the mean ε₂, smoothed by 0.1 eV, has peaks of 2.8 at 8.5 eV, 2.5 at 9.0 eV, 2.1 at 10.2 eV and 2.5 at 11.0 eV.", "Spin–orbit coupling, which is left out, narrows the least direct gap by 0.28 eV, and may move the onsets by as much.", "The onsets share the error of HSE06's gap. In our tests on crystals other than halides to which it gave 4 to 6 eV, HSE06 missed 14 measured band gaps by 0.4 eV on average, nearly always too narrow, and 28 edges of absorption by as much, either way.", "The remaining notes are on the crystal's structure and ground state.", "The ground state's band edges weren't searched for again with spin–orbit coupling, so its gap with that may be too wide."]}, "run_times": {"this_property": ["HSE06 single point (46 atoms, 2×2×2 k-mesh): 20 s on 16 vCPUs (AMD EPYC).", "r²SCAN single point with independent-particle optics (46 atoms, 3×3×3 k-mesh, 331 bands, k·p interpolation between the k-points): 2.2 min on 4 vCPUs (AMD EPYC).", "r²SCAN single point with independent-particle optics (46 atoms, 3×3×3 k-mesh, 1 k-point for the optics, 85 empty bands): 60 s on 4 vCPUs (AMD EPYC).", "Together these used 18 vCPU-minutes."]}}